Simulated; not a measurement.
{"formula": "Cs2VI2Cl4", "space_group": "Immm", "property": "relaxed structure and formation energy", "method": {"name": "r²SCAN+U+rVV10 (U = 1 eV on V)", "program": "dft", "known_error": "On oxides and halides with a U in our tests, it missed measured formation enthalpies by 0.03 eV per atom and volumes by 2% on average. Its competing phases and elements may have used any of our builds. Put on one zero, their energies agreed within 0.13 meV per atom in nine of ten, but about one magnetic run in fifty ended in another state."}, "notes": ["A learned potential took the relaxation's first steps, and DFT finished it. No distortion of lower symmetry was looked for, except any that an order of spins or orbitals brings, so the crystal may be unstable against one.", "The values with spin–orbit coupling rest on a further run, with no atom moved and the spins started along c. All the others leave it out.", "The hull is built from a list of measured and predicted phases of these elements, in the same method. Most of those were relaxed by a learned potential and then loosely by DFT, which in a few left the potential's cell as it was.", "The energies of the metals with a U, and of O₂, F₂ and Cl₂, each have a shift that is fitted to measured formation enthalpies.", "The formation energy is relative to bcc Cs, V's fitted energy, solid I₂ and Cl₂'s fitted energy.", "Our list of phases has no other structure of this formula, so none was compared.", "Its two gaps alone don't show whether spin–orbit coupling has inverted the bands.", "In our tests on five chlorides and bromides, the gap in r²SCAN with a U was up to 1.5 eV too narrow.", "With spin–orbit coupling a gap in r²SCAN+U+rVV10 is usually too narrow, unless the bands are inverted, so it needn't be nearer the real one than the gap without.", "r²SCAN+U+rVV10 can choose the wrong magnetic order, or give one to a crystal that really has none.", "A U can give moments to a compound with one d electron that really has none, as it does the metal SrVO₃, and VO₂, whose ions really pair.", "With a U, an order of the d orbitals can distort a crystal far more than it really does."], "caution": "Some of these results are doubtful; see the notes after them.", "values": {"formation_energy_eV_per_atom": -1.558, "energy_above_hull_meV_per_atom": 95, "band_gap_eV": 0.48, "gap_is_direct": false, "least_direct_gap_eV": 0.59, "density_g_per_cm3": 4.0, "volume_Å3_per_atom": 32.82, "magnetic_order": "ferromagnetic", "kind_of_order_is_decided_in_this_method": false, "net_moment_μB_per_formula_unit": 1.0, "formation_energy_with_spin_orbit_eV_per_atom": -1.556, "band_gap_with_spin_orbit_eV": 0.27, "dimensions_of_bonding": 3, "is_polar": false, "nearest_neighbours_Å": {"V–Cl": 2.31, "V–I": 2.76, "Cs–Cl": 3.7}, "neighbours": {"Cs": "8 Cl (4 at 3.70 and 4 at 3.72 Å) and 4 I at 3.89 Å [distorted CsCl₈I₄ cuboctahedron]", "V": "4 Cl at 2.31 Å and 2 I at 2.76 Å [VCl₄I₂ octahedron]", "I": "1 V at 2.76 Å and 4 Cs at 3.89 Å", "Cl": "1 V at 2.31 Å and 4 Cs (2 at 3.70 and 2 at 3.72 Å)"}, "lowest_mixture_of_other_formulas": [{"formula": "Cs3V2Cl9", "space_group": "P6_3/mmc", "share_of_atoms": 0.518, "formation_energy_eV_per_atom": -1.935, "structure_is_from": "the Materials Project"}, {"formula": "CsI3", "space_group": "Pnma", "share_of_atoms": 0.296, "formation_energy_eV_per_atom": -0.954, "structure_is_from": "the Materials Project"}, {"formula": "CsVCl3", "space_group": "P6_3/mmc", "share_of_atoms": 0.185, "formation_energy_eV_per_atom": -1.98, "structure_is_from": "the Materials Project"}], "energy_above_that_mixture_meV_per_atom": 95}, "structure": {"cell": {"a": 7.756, "b": 7.764, "c": 9.811}, "sites": [["Cs", "4i", 0, 0, 0.2502], ["V", "2b", 0, 0.5, 0.5], ["I", "4j", 0.5, 0, 0.2813], ["Cl", "8n", 0.2881, 0.209, 0]], "relaxed_in": "r²SCAN+U+rVV10 (U = 1 eV on V)", "before_relaxation": {"source": "a calculated one from the Alexandria database", "space_group": "I4/mmm", "cell": {"a": 7.943, "c": 10.519}, "sites": [["Cs", "4d", 0, 0.5, 0.25], ["V", "2a", 0, 0, 0], ["I", "4e", 0, 0, 0.2638], ["Cl", "8h", 0.2065, 0.2065, 0]]}}, "notes_on_the_results": {"notes": ["The crystal's structure is within 0.1 Å of space group I4/mmm.", "The crystal's relaxation began in space group I4/mmm with 9 atoms in the primitive cell, and didn't keep that symmetry.", "The magnetic order is undecided, since the lowest states are too close to rank with confidence. The spins lie 7.4 Å or more apart and hardly couple, so they would be paramagnetic at all but the lowest temperatures.", "The gap depends on the order: in r²SCAN+U+rVV10 and on the same k-points, another state, with opposed spins and no net moment, has a gap that is 0.08 eV wider.", "Occupations of the d shells' natural orbitals, out of 1 for each spin, with U = 1 eV on V: V, majority 0.99, 0.48, 0.42, 0.22, 0.18 and minority 0.38, 0.34, 0.15, 0.14, 0.10.", "The electrons with a U may settle in several states, and this is the lowest that a search found in this cell. The orbitals with a U have less symmetry than the starting structure, and the atoms were free to follow.", "The band gap is indirect, from Γ to the zone-boundary point k = (0, 0, 1). Both edges of the gap belong to the majority spin. The least direct gap within one spin lies at Γ. Here k is in the reciprocal axes of the conventional cell."]}, "run_times": {"relaxation_and_ground_state": ["The learned potential PET-OMat, first guess at the structure, which DFT may not use (9 atoms): 15 s on 4 vCPUs (Intel Xeon).", "r²SCAN+U+rVV10 single point (9 atoms, 3×3×3 k-mesh, spin-polarised): 52 s on 4 vCPUs (Intel Xeon).", "r²SCAN+U+rVV10 search for the lowest filling of the orbitals, 3 runs (9 atoms, 2×2×2 k-mesh, spin-polarised, light settings): 10 s to 6.0 min each on 4 vCPUs, summing to 8.6 min.", "r²SCAN+U+rVV10 single point, 14 runs (9 atoms): from 7 s (16 k-points, spin-polarised, light settings) to 27 s (72 k-points, spin-polarised, light settings) on 4 vCPUs, summing to 3.7 min.", "r²SCAN+U+rVV10 single point, 3 runs (spin-polarised): from 10 s (18 atoms, 36 k-points, light settings) to 12 s (18 atoms, 32 k-points, light settings) on 16 vCPUs, summing to 34 s.", "r²SCAN+U+rVV10 relaxation, 6 runs (spin-polarised): from 10 s (9 atoms, 4×4×4 k-mesh, 2 steps) to 26 s (18 atoms, 64 k-points, 2 steps) on 16 vCPUs, summing to 1.9 min.", "r²SCAN+U+rVV10 single point with band energies, 2 runs (9 atoms, 128 k-points, spin-polarised): 9 s (bands at 8 k-points) and 27 s (bands at 90 k-points) on 16 vCPUs (Intel Xeon).", "r²SCAN+U+rVV10 single point with band energies (9 atoms, 48 k-points, bands at 11 k-points, spin-polarised): 25 s on 4 vCPUs (Intel Xeon).", "r²SCAN+U+rVV10+SOC single point with band energies, 2 runs (9 atoms, 48 k-points): 11 s (bands at 11 k-points) and 26 s (with a search for the band edges over many further k-points) on 16 vCPUs.", "Together these used 1.9 vCPU-hours."]}}